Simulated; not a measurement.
{"formula": "HgBeO2", "space_group": "I-42d", "property": "orbital make-up of the electronic states", "method": {"name": "r²SCAN, with Löwdin's projections of the states", "program": "our DFT code", "known_error": "In our tests on 61 crystals, our DFT code and VASP agreed within 0.05 eV on a centre and 1 point on a share nine times in ten, but another choice of orbitals often changes a share by 10 to 60% of itself, and typically moves a centre by 0.1 eV, or by 0.3 for an early metal's d and 0.7 for a metal's p."}, "notes": ["Our DFT code projects the states on free atoms' orbitals, made orthogonal by Löwdin's method, and our own script averages over energy, so counts and shares are approximate.", "A shell's centre is the mean energy of the middle 80% of its filled states, over all its element's atoms, and its marks are the means around their 10% and 90% points. Its count includes its share of the bonds, so a formally empty shell has one too.", "What a shell has below the lowest energy that is counted, as in the 2s bands of N, O and F, is left out, so its count can be short.", "Energies are from the valence-band top, and states are counted down to −12 eV, or −17 for Hg 5d. A shell may have gaps between its marks, so its centre is a mean and needn't be a level. Weight in a distant band can pull a mark far out, and the centre too.", "The shares of the highest filled and the lowest empty state are means over any states that are degenerate with them. Those within 0.3 eV can differ, since a flatter band nearby can outweigh that state.", "These states are calculated without spin–orbit coupling, which would split Hg 5d."], "caution": "Some of these results are doubtful; see the notes after them.", "values": {"filled_shells": {"Hg 5d": {"electrons_per_atom": 9.9, "centre_eV": -5.44, "lower_mark_eV": -6.5, "upper_mark_eV": -2.8}, "O 2p": {"electrons_per_atom": 5.0, "centre_eV": -2.62, "lower_mark_eV": -5.9, "upper_mark_eV": -0.5}}, "shares_within_0.3_eV_of_the_valence_band_top_percent": {"O 2p": 82, "Hg 5d": 15, "the rest": 3}, "shares_within_0.3_eV_of_the_conduction_band_bottom_percent": {"O 2p": 45, "Hg 5d": 1, "the rest": 53}, "shares_of_the_highest_filled_state_percent": {"O 2p": 83, "Hg 5d": 15, "the rest": 2}, "shares_of_the_lowest_empty_state_percent": {"O 2p": 41, "Hg 5d": 1, "the rest": 58}}, "structure": {"cell": {"a": 4.696, "c": 7.843}, "sites": [["Hg", "4a", 0, 0, 0], ["Be", "4b", 0, 0, 0.5], ["O", "8d", 0.3635, 0.25, 0.125]], "relaxed_in": "r²SCAN", "starting_structure": "a calculated one from the Alexandria database"}, "ground_state": {"method": "r²SCAN", "program": "our DFT code", "energy_above_hull_meV_per_atom": 148, "magnetic_order": "none"}, "notes_on_the_results": {"notes": ["The rest of the states lies in shells that aren't named, such as most elements' outer s, or in no orbital, as between the atoms. At the conduction-band bottom it is so large that the named shells are a poor description. Most metals' empty p shells aren't projected on, so their neighbours' counts and shares take in part of that weight.", "The remaining notes are on the crystal's structure and ground state.", "In r²SCAN, a gap as narrow as this crystal's is often half the real one, or less."]}, "run_times": {"this_property": ["Our DFT code, r²SCAN single point with density of states (8 atoms, 8×8×8 k-mesh, 14×14×14 k-mesh for the density of states): 10 s on 16 vCPUs (AMD EPYC)."]}}